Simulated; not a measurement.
{"formula": "La4PtGa12", "space_group": "Im-3m", "property": "orbital make-up of the electronic states", "method": {"name": "r²SCAN, with Löwdin's projections of the states", "program": "our DFT code", "known_error": "In our tests on 61 crystals, our DFT code and VASP agreed within 0.05 eV on a centre and 1 point on a share nine times in ten, but another choice of orbitals often changes a share by 10 to 60% of itself, and typically moves a centre by 0.1 eV, or by 0.3 for an early metal's d and 0.7 for a metal's p."}, "notes": ["Our DFT code projects the states on free atoms' orbitals, made orthogonal by Löwdin's method, and our own script averages over energy, so counts and shares are approximate.", "A shell's centre is the mean energy of the middle 80% of its filled states, over all its element's atoms, and its marks are the means around their 10% and 90% points. Its count includes its share of the bonds, so a formally empty shell has one too.", "Energies are from the Fermi level, and states are counted down to −12 eV, or −17 for La 5d, Ga 4s and Ga 4p. A shell may have gaps between its marks, so its centre is a mean and needn't be a level. Weight in a distant band can pull a mark far out, and the centre too.", "Densities of states are of both spins, and are converged to about 5%, except beside narrow peaks and in dips. Those at the Fermi level are averaged over about 0.1 eV, so beside a steep edge they take in its tail.", "The rest of the states lies in shells that aren't named, such as most elements' outer s, or in no orbital, as between the atoms. Most metals' empty p shells aren't projected on, so their neighbours' counts and shares take in part of that weight.", "The d shell of La is wide enough to take in part of the neighbours' states, so its weight in the filled states and at the Fermi level can be too high.", "The f shell of La is empty in the free atom, so its count is mixed in from other states, and its weight in the filled states and at the Fermi level depends much on the projection.", "These states are calculated without spin–orbit coupling, which would split Pt 5d."], "structure": {"cell": {"a": 8.882}, "sites": [["La", "8c", 0.25, 0.25, 0.25], ["Pt", "2a", 0, 0, 0], ["Ga", "12d", 0.25, 0, 0.5], ["Ga", "12e", 0.2983, 0, 0]], "relaxed_in": "r²SCAN", "starting_structure": "a calculated one from the Alexandria database"}, "values": {"filled_shells": {"La 5d": {"electrons_per_atom": 2.5, "centre_eV": -2.52, "lower_mark_eV": -6.7, "upper_mark_eV": -0.5}, "La 4f": {"electrons_per_atom": 0.2, "centre_eV": -1.47, "lower_mark_eV": -4.9, "upper_mark_eV": -0.2}, "Pt 5d": {"electrons_per_atom": 8.9, "centre_eV": -3.49, "lower_mark_eV": -5.1, "upper_mark_eV": -2.1}, "Ga 4s": {"electrons_per_atom": 1.1, "centre_eV": -5.92, "lower_mark_eV": -8.8, "upper_mark_eV": -2.4}, "Ga 4p": {"electrons_per_atom": 1.9, "centre_eV": -3.02, "lower_mark_eV": -9.5, "upper_mark_eV": -0.6}}, "states_at_the_fermi_level_per_eV_per_atom": 0.25, "mean_states_per_eV_per_atom_in_ranges_from_the_fermi_level": {"−1.5 to 0 eV": 0.56, "−0.3 to 0 eV": 0.29, "0 to 0.3 eV": 0.29, "0 to 1.5 eV": 0.38}, "shares_at_the_fermi_level_percent": {"Ga 4p": 48, "La 5d": 26, "Ga 4s": 13, "La 4f": 7, "Pt 5d": 2, "the rest": 4}, "states_at_the_fermi_level_per_eV_per_atom_of_its_element": {"La 5d": 0.27, "La 4f": 0.076, "Pt 5d": 0.1, "Ga 4s": 0.046, "Ga 4p": 0.17}}, "ground_state": {"method": "r²SCAN", "program": "our DFT code", "energy_above_hull_meV_per_atom": 101, "magnetic_order": "none"}, "notes_on_the_results": {"notes": ["Within 1.5 eV of the Fermi level the density of states, per eV and atom and averaged over about 0.1 eV, is highest (0.77) at −1.35 eV. It stays above half of that from −2.23 to −0.33 eV, which reaches beyond those 1.5 eV. Within 1.5 eV of the Fermi level it is lowest (0.25) at the Fermi level."]}, "run_times": {"this_property": ["Our DFT code, r²SCAN single point with density of states (17 atoms, 6×6×6 k-mesh, 11×11×11 k-mesh for the density of states): 46 s on 16 vCPUs (Intel Xeon)."]}}